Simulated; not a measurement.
{"formula": "CeCoO3", "space_group": "Cmcm", "property": "magnetic ordering temperature, exchange couplings and magnons", "method": {"name": "r²SCAN+U (U = 1 eV on Ce and 2.3 eV on Co) fit to collinear orders' energies, with a classical Monte Carlo", "program": "The DFT code and UppASD 6.0.2", "known_error": "On oxides and fluorides with a U it was mostly too low, and came within a quarter of the measured ordering temperature for 7 of 9 in our first test but only 1 of 11 in a second, where it gave 0.1 to 2 times the measured one, and it was far too high for a ferromagnetic iodide."}, "notes": ["The couplings are from the energies of collinear orders, with the relaxed crystal held. 24 runs were made, in cells of up to 30 atoms. The k-meshes have 96 to 288 points.", "The magnons are from linear spin-wave theory without anisotropy.", "The Curie–Weiss temperature is much rougher than an ordering temperature, and can have the wrong sign where couplings compete.", "A coupling's neighbours are the number of such pairs that an atom of its first site has, on average.", "With the same couplings, quantum spins S would have mean-field and Curie–Weiss temperatures (S + 1)/S times as large as these classical ones.", "With a U the couplings and magnons may still be too strong. Classical spins order too low, which can hide that in the temperature.", "The remaining notes are on the crystal's structure and ground state.", "In our tests on oxides, the gap in r²SCAN with a U missed measured ones by 0.5 eV on average, and was about as often too wide as too narrow.", "r²SCAN+U can choose the wrong magnetic order, or give one to a crystal that really has none."], "caution": "The crystal's structure or ground state is in some doubt; see the notes after the results.", "structure": {"cell": {"a": 3.265, "b": 9.826, "c": 7.246}, "sites": [["Ce", "4c", 0, 0.2516, 0.25], ["Co", "4a", 0, 0, 0], ["O", "4c", 0, 0.9137, 0.25], ["O", "8f", 0, 0.3576, 0.5617]], "relaxed_in": "r²SCAN+U (U = 1 eV on Ce and 2.3 eV on Co)", "starting_structure": "a calculated one from the Alexandria database"}, "values": {"neel_temperature_K": 13, "mean_field_temperature_K": 17, "curie_weiss_temperature_K": 2.8, "model_keeps_the_order": true, "magnon_bandwidth_meV": 4.2, "fastest_magnon_speed_km_per_s": 0.94, "slowest_magnon_speed_km_per_s": 0.67, "mean_spins_with_what_they_induce_μB": {"Co": 3.0}, "chief_couplings": [{"pair": "Co–Co", "distance_Å": 3.27, "neighbours": 2, "spins": "parallel", "J_meV": 0.97}, {"pair": "Co–Co", "distance_Å": 3.62, "neighbours": 2, "spins": "opposed", "J_meV": -0.55}, {"pair": "Co–Co", "distance_Å": 4.88, "neighbours": 4, "spins": "opposed", "J_meV": 0.01}, {"pair": "Co–Co", "distance_Å": 5.18, "neighbours": 4, "spins": "opposed", "J_meV": -0.03}, {"pair": "Co–Co", "distance_Å": 6.32, "neighbours": 8, "spins": "parallel", "J_meV": 0.05}, {"pair": "Co–Co", "distance_Å": 6.53, "neighbours": 2, "spins": "parallel", "J_meV": 0.07}, {"pair": "Co–Co", "distance_Å": 6.94, "neighbours": 4, "spins": "opposed", "J_meV": -0.13}, {"pair": "Co–Co", "distance_Å": 7.25, "neighbours": 2, "spins": "parallel", "J_meV": 0.02}, {"pair": "Co–Co", "distance_Å": 7.47, "neighbours": 4, "spins": "opposed", "J_meV": -0.03}]}, "ground_state": {"method": "r²SCAN+U", "program": "dft", "energy_above_hull_meV_per_atom": 145, "magnetic_order": "antiferromagnetic"}, "notes_on_the_results": {"notes": ["They are fitted to E = −Σ J e·e over pairs of unit vectors, so a positive J favours parallel spins. There are 9 couplings, out to 7.5 Å, which take in those of longer bonds. The fit misses the energies by 0.01 meV per spin, where those energies span 3.7 meV per spin.", "All of one atom's couplings add up to: Co +4.41 meV. In such a sum each counts as positive where it favours this order. In the model, parallel spins lie 1.9 meV per spin above this order, with the structure held.", "In the model this order is stable against every small turn, so no spiral, canting or other order lies lower.", "The remaining notes are on the crystal's structure and ground state.", "Another structure of this formula, one built by analogy with a form of NdCoO₃, in space group Pnma, lies 75 meV per atom below the crystal."]}, "run_times": {"this_property": ["r²SCAN+U single point, 24 runs (spin-polarised): from 15 s (10 atoms, 288 k-points) to 9.7 min (30 atoms, 96 k-points) on 16 vCPUs (Intel Xeon), summing to 51 min.", "UppASD, classical Heisenberg Monte Carlo temperature scan with the model's ground state and spin waves (4 spins and 64 couplings per cell, supercells of some thousands of spins): 28 s on 16 vCPUs (AMD EPYC).", "Together these used 14 vCPU-hours."]}}